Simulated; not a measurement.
{"title": "Co-reactant's ligand exchange, on hydroxylated monoclinic HfO₂(001), with 7.6 bridging OH per nm²: first ZrCl₄ binds at O–H and loses Cl as HCl; and in this step H₂O replaces the grafted group's Cl with OH, releasing HCl", "sort": "co-reactant's ligand exchange", "process": "Steps of this sort occur in a co-reactant's half-cycle of atomic layer deposition. These molecules and this surface are one of many combinations that were calculated for comparison, and need not be a working process.", "equation": "O–ZrCl₃* + H₂O → O–ZrCl₂(OH)* + HCl", "notation": "A star marks what is bound to the surface. The atoms before a grafted atom count the surface's hydrogens that its ligands have taken, and it may be bonded to more.", "surface": "hydroxylated monoclinic HfO₂(001), with 7.6 bridging OH per nm², carrying the product of O–H* + ZrCl₄ → O–ZrCl₃* + HCl. Its Zr atom is bonded to two O and one OH of the face's own", "molecules": ["ZrCl₄, zirconium tetrachloride", "H₂O, water", "HCl, hydrogen chloride"], "series": [{"series": "on several surfaces: first ZrCl₄ binds at X–H and loses Cl as HCl; and in this step H₂O replaces the grafted group's Cl with OH, releasing HCl", "what_changes": "the surface", "here": "hydroxylated monoclinic HfO₂(001), with 7.6 bridging OH per nm²"}, {"series": "on hydroxylated monoclinic HfO₂(001), with 7.6 bridging OH per nm²: first MCl₄ binds at O–H and loses Cl as HCl; and in this step H₂O replaces the grafted group's Cl with OH, releasing HCl", "what_changes": "the central atom M", "here": "Zr"}, {"series": "on hydroxylated monoclinic HfO₂(001), with 7.6 bridging OH per nm²: first ZrL₄ binds at O–H and loses L as HL; and in this step H₂O replaces the grafted group's L with OH, releasing HL", "what_changes": "the ligand L", "here": "Cl"}], "method": {"slab": "The slab was cut from the bulk crystal, with 4 trilayers, of which the lowest is held. Water was split on it, at places that were sought with the learned potential PET-MAD and ranked in r²SCAN+rVV10. Its back has the same ending, which is held too. The cell has r²SCAN+rVV10's own lattice constants. For this record DFT relaxed all but the 36 held atoms of the slab's 123 (Hf₃₂ZrH₁₅O₇₂Cl₃), in a periodic cell of 10.18 by 10.37 Å at 90° (1.06 nm²) that is 27.5 Å high. Any DFT that went into making the slab beforehand, as for its lattice constants, was done in our DFT code, another plane-wave PAW code.", "dft": "Plane-wave PAW DFT in VASP 6.6.1, with a cutoff of 500 eV, the Γ point alone, Gaussian smearing of 0.01 eV and a dipole correction. Each gas is one molecule in a box, at the same cutoff. The PAW datasets are VASP's Cl_h, H_GW, Hf_sv_GW, O_GW_new and Zr_sv_GW, whose projectors are applied in real space on slabs. Structures were converged on r²SCAN+rVV10's own forces, to 0.03 eV/Å unless a doubt says otherwise, by our optimiser, in which a learned potential only chooses the next point. Each energy is then a single point from a fresh start, with its total moment held at a whole number. Where a closed shell on a slab had orbitals that polarise easily, or a narrow gap, a start with opposed moments was tried too, and a triplet if that won, if the gap was narrow or, in r²SCAN+rVV10, if one atom had filled and empty levels close together. A molecule with a small gap was tried at other total moments. Other methods began from r²SCAN+rVV10's moments, and on a slab kept an open shell's total. The lowest state is given, and that search can miss a lower one. The values in HSE06-D3(BJ), rev-vdW-DF2 and RPBE are such single points on r²SCAN+rVV10's structures, and not those methods' own minima or saddles. RPBE has no dispersion term, so can put a state that dispersion binds, as it does a large adsorbed molecule, far too high. Short launches in RPBE start each run, seed its spins, and print the charges of r²SCAN+rVV10's orbitals, which they then hold still. Their energies and forces, of which VASP can warn, aren't used.", "search": "Paths were searched with the potential PET-MAD (PET-MAD-S 1.6, learned from r²SCAN without spin), with D3(BJ) added. From 11 choices of reacting atoms it relaxed 203 poses with the bonds half made, tried to climb from 37 of them to saddles, and drove the bonds from 20 other starts, and found 14 paths, repeats included. The choices were of these sorts: at the grafted Zr, with the molecule's hydrogen going straight to the Cl; at the grafted Zr, with the molecule's proton passed on by an OH bonded to two Hf; at the grafted Zr, with the molecule's proton passed on by an OH bonded to two Hf and one Zr. A second learned potential made 172 further searches for saddles and relaxed 200 poses of the adsorbed gas. The path that is given began as the second potential's proposal. 5 of the lowest paths were then tried in DFT. The record gives one that runs downhill from the gas if there is one, and otherwise the lowest, preferring those without side reactions. Each saddle has a negative curvature in DFT, and was followed down on both sides. A lower path, or another reaction altogether, may exist. Any barrier between the gas and the path's start wasn't searched for in DFT.", "zero_point_terms": "They are harmonic, from the vibrations of 12 atoms at and around the reacting bonds, with all the others held. Each is for r²SCAN+rVV10's own states, and needn't suit a method whose value is between others. DFT's are from central differences of 0.03 Å, which soften the turning of an X–H, so that a free H₂'s or HF's reads up to about 200i cm⁻¹. "}, "known_errors": ["This sort of step missed our check against measurements. Against 4 measured apparent activation energies, of silanes with silica's OH and of water with Al–CH₃, with zero-point terms added, r²SCAN+rVV10 was off by 0.27 eV on average (31% of their mean size), and too low in 2. On the same structures the error was 0.26 eV (30%) in HSE06-D3(BJ), 0.28 eV (33%) in rev-vdW-DF2, 0.48 eV (56%) in RPBE. Of 5 differences over 0.3 eV between those cases, r²SCAN+rVV10 had the right sign in 3, and was off by 0.45 eV (55%) on average. One reference was measured in supercritical CO₂, and one is our slope through two measured rates. No barrier of a metal precursor, or on a nitride, was checked. As a rough test of energies, one molecule's ligand exchanges in r²SCAN+rVV10 released this share of a whole cycle's measured heat, which includes the film's condensation: 72% for Al₂O₃. These checks, and any counts of repeated searches, are from calculations in our DFT code, another code. On our DFT code's structures for 81 cases, VASP's barriers and energies differed from that code's by a mean 0.016 eV in r²SCAN+rVV10 (1.4% of their mean size), by 0.009 eV or less in HSE06-D3(BJ) and RPBE (under 1%), and by 0.031 eV in rev-vdW-DF2 (3%). In the 38 quickest of 64 cases that were repeated whole, r²SCAN+rVV10's values differed by a median 0.013 eV (1%). But three of those searches ended with another path or site, and had values up to fourfold, or 1.5 eV, apart.", "In 97 random steps of this kind, searched with one potential, a second search with twice the tries found a path more than 0.1 eV lower, or one with no barrier, in 16, where barriers averaged 0.9 eV. Three slower ones hadn't ended, and neither search can find a mechanism that wasn't among its routes.", "In our DFT code, a finer k-mesh moved barriers and reaction energies by under 0.01 eV on average (under 1%), and by 0.17 eV at most.", "Energies are electronic ones, extrapolated to no smearing, with no zero-point, thermal or entropy terms and no spin–orbit coupling. They hold for this slab and coverage, and the slab's size wasn't varied for this case."], "doubts": ["Some of these results are doubtful; see the notes after them."], "reacting_bonds": {"site_and_mechanism": "at the grafted Zr, with the molecule's hydrogen going straight to the Cl", "bonds_to_form": ["H125–Cl123", "Zr120–O124"], "bonds_to_break": ["O124–H125"], "bonds_free_to_break_or_stay": ["Hf99–Cl123", "Zr120–Cl123"]}, "outcome": "One saddle was found on the path. The path's largest rise is from the adsorbed complex to the products apart.", "values": [{"quantity": "barrier", "definition": "The energy of the saddle less that of the adsorbed complex. The path itself starts 0.83 eV above the latter, and no barrier between those two was calculated.", "eV": {"r²SCAN+rVV10": 1.23, "HSE06-D3(BJ)": 1.25, "rev-vdW-DF2": 1.15, "RPBE": 0.97}, "agreement": "The slab's 3 methods with dispersion span 0.10 eV, or 8% of r²SCAN+rVV10's value.", "zero_point_term_to_add_eV": {"r²SCAN+rVV10": -0.14}}, {"quantity": "saddle's energy from the gas", "definition": "The energy of the saddle less that of the reactants apart. It's negative where the saddle lies below the gas's level.", "eV": {"r²SCAN+rVV10": -0.11, "HSE06-D3(BJ)": 0.05, "rev-vdW-DF2": -0.02, "RPBE": 0.49}, "agreement": "The slab's 3 methods with dispersion disagree on the sign, and span 0.16 eV, or 145% of r²SCAN+rVV10's value. RPBE, without dispersion, has the opposite sign to r²SCAN+rVV10.", "zero_point_term_to_add_eV": {"r²SCAN+rVV10": -0.02}}, {"quantity": "reverse barrier", "definition": "The energy of the saddle less that of the path's end.", "eV": {"r²SCAN+rVV10": 0.43, "HSE06-D3(BJ)": 0.53, "rev-vdW-DF2": 0.47, "RPBE": 0.7}, "agreement": "The slab's 3 methods with dispersion span 0.10 eV, or 23% of r²SCAN+rVV10's value.", "zero_point_term_to_add_eV": {"r²SCAN+rVV10": -0.01}}, {"quantity": "largest rise", "definition": "Each method's own largest rise from one state to a later one, between the reactants and the products, among the states that it calculated. In r²SCAN+rVV10 it's from the adsorbed complex to the products apart.", "eV": {"r²SCAN+rVV10": 1.29, "HSE06-D3(BJ)": 1.25, "rev-vdW-DF2": 1.15, "RPBE": 0.97}, "agreement": "The slab's 3 methods with dispersion span 0.14 eV, or 11% of r²SCAN+rVV10's value.", "zero_point_term_to_add_eV": {"r²SCAN+rVV10": -0.19}}, {"quantity": "adsorption energy", "definition": "The energy of the adsorbed complex less that of the reactants apart. It's negative where the gas binds, before it reacts. Only places near the reacting sites were searched.", "eV": {"r²SCAN+rVV10": -1.34, "HSE06-D3(BJ)": -1.2, "rev-vdW-DF2": -1.16, "RPBE": -0.48}, "agreement": "The slab's 3 methods with dispersion agree on the sign, and span 0.18 eV, or 13% of r²SCAN+rVV10's value. RPBE, without dispersion, has the same sign as r²SCAN+rVV10.", "zero_point_term_to_add_eV": {"r²SCAN+rVV10": 0.12}}, {"quantity": "reaction energy", "definition": "The energy of the products apart less that of the reactants apart. It's negative where the step releases energy. The surface after was relaxed from this path's end, and may not be in its lowest form.", "eV": {"r²SCAN+rVV10": -0.05, "HSE06-D3(BJ)": 0.04, "rev-vdW-DF2": -0.02, "RPBE": -0.05}, "agreement": "The slab's 3 methods with dispersion disagree on the sign, and span 0.09 eV. RPBE, without dispersion, has the same sign as r²SCAN+rVV10.", "zero_point_term_to_add_eV": {"r²SCAN+rVV10": -0.07}}, {"quantity": "reaction energy before anything leaves", "definition": "The energy of the path's end less that of the reactants apart.", "eV": {"r²SCAN+rVV10": -0.54, "HSE06-D3(BJ)": -0.48, "rev-vdW-DF2": -0.48, "RPBE": -0.21}, "agreement": "The slab's 3 methods with dispersion agree on the sign, and span 0.06 eV, or 11% of r²SCAN+rVV10's value. RPBE, without dispersion, has the same sign as r²SCAN+rVV10.", "zero_point_term_to_add_eV": {"r²SCAN+rVV10": -0.01}}, {"quantity": "desorption energy of what leaves", "definition": "The energy of the products apart less that of the path's end. It includes the surface's relaxation afterwards, and no barrier to it was searched for.", "eV": {"r²SCAN+rVV10": 0.49, "HSE06-D3(BJ)": 0.52, "rev-vdW-DF2": 0.46, "RPBE": 0.16}, "agreement": "The slab's 3 methods with dispersion agree on the sign, and span 0.06 eV, or 12% of r²SCAN+rVV10's value. RPBE, without dispersion, has the same sign as r²SCAN+rVV10.", "zero_point_term_to_add_eV": {"r²SCAN+rVV10": -0.05}}], "rate_constants": {"about": "log₁₀ of rates in s⁻¹ over one saddle at one site, by harmonic transition-state theory. Each takes its method's energies, and r²SCAN+rVV10's quantum vibrations of the atoms that the zero-point terms cover, with those under 50 cm⁻¹ raised to that. The spread is that of the methods with dispersion. It isn't the whole error, since tunnelling, other paths, anharmonic motion and the other atoms' entropy are left out. None is given where a barrier is too low for the theory, or from a molecule that the method binds by under 3kT. They haven't been checked against measurements, and aren't rates of growth or etching.", "tables": [{"of": "From the gas over the saddle. It's for a free site and an ideal gas at 1 Torr, and holds while adsorbed molecules mostly desorb again. None is given where they would mostly fill the site.", "rates": [{"celsius": 300, "log10_per_second": {"r²SCAN+rVV10": 3.1, "HSE06-D3(BJ)": 1.8, "rev-vdW-DF2": 2.3, "RPBE": -2.1}, "spread_in_decades": 1.3}, {"celsius": 400, "log10_per_second": {"r²SCAN+rVV10": 3.0, "HSE06-D3(BJ)": 1.8, "rev-vdW-DF2": 2.3, "RPBE": -1.5}, "spread_in_decades": 1.2}]}, {"of": "From the adsorbed complex over the saddle. The molecule can desorb instead, so this doesn't rank gases by how readily they react.", "rates": [{"celsius": 100, "log10_per_second": {"r²SCAN+rVV10": -1.9, "HSE06-D3(BJ)": -2.2, "rev-vdW-DF2": -0.7, "RPBE": 1.7}, "spread_in_decades": 1.5}, {"celsius": 200, "log10_per_second": {"r²SCAN+rVV10": 1.2, "HSE06-D3(BJ)": 1.1, "rev-vdW-DF2": 2.2, "RPBE": 4.1}, "spread_in_decades": 1.1}, {"celsius": 300, "log10_per_second": {"r²SCAN+rVV10": 3.3, "HSE06-D3(BJ)": 3.1, "rev-vdW-DF2": 4.1, "RPBE": 5.6}, "spread_in_decades": 1.0}, {"celsius": 400, "log10_per_second": {"r²SCAN+rVV10": 4.8, "HSE06-D3(BJ)": 4.6, "rev-vdW-DF2": 5.4, "RPBE": 6.7}, "spread_in_decades": 0.8}]}, {"of": "Backwards from the path's end over the saddle. The molecule can desorb instead, so this doesn't rank gases by how readily they react.", "rates": [{"celsius": 100, "log10_per_second": {"r²SCAN+rVV10": 6.4, "HSE06-D3(BJ)": 5.1, "rev-vdW-DF2": 6.0, "RPBE": 2.8}, "spread_in_decades": 1.3}, {"celsius": 200, "log10_per_second": {"r²SCAN+rVV10": 7.6, "HSE06-D3(BJ)": 6.6, "rev-vdW-DF2": 7.2, "RPBE": null}, "spread_in_decades": 1.0}, {"celsius": 300, "log10_per_second": {"r²SCAN+rVV10": 8.4, "HSE06-D3(BJ)": 7.5, "rev-vdW-DF2": 8.1, "RPBE": null}, "spread_in_decades": 0.9}, {"celsius": 400, "log10_per_second": {"r²SCAN+rVV10": 8.9, "HSE06-D3(BJ)": 8.2, "rev-vdW-DF2": 8.6, "RPBE": null}, "spread_in_decades": 0.7}]}]}, "notes": ["A separate search over sites and conformers found no product of this equation alone that lies more than 0.05 eV below this path's.", "HSE06-D3(BJ)'s exact exchange is on VASP's coarser grid (PRECFOCK = Fast). "], "states": {"about": "All of these are r²SCAN+rVV10's, unless a key names another method. An atom's number is its place in the cell, and a bonded neighbour is any atom within about 1.3 times the sum of the covalent radii, which at a saddle can be a mere contact. Energies count from the surface before the step, with any arriving gas far away. An imaginary wavenumber is from DFT's curvature along a direction that the optimiser's model gave, so its size is roughly a lower limit. Stiff vibrations are the harmonic ones above 1300 cm⁻¹, of the atoms around the reacting bonds alone. A slab's gap and edges are those of the whole thin slab at its k-points, surface states and underside included, so they aren't the material's own. Where a molecule has no bound empty level, its LUMO is a state of its box. The dipole is the whole cell's, and is positive where its positive end is on top. Bader's charges are from VASP's smooth valence density, in basins that critic2 found, and in tests lay up to 0.23 e from those of our DFT code (about 6% of Si's, and 10% of H's). ", "in_order": [{"state": "the surface before the step", "is": "a minimum", "lengths_Å": {"Hf99–Cl123": 2.88, "Zr120–Cl123": 2.44}, "stiff_vibrations_per_cm": [3741], "bonded_neighbours_Å": {"Hf99": "O106 1.99, O90 2.07, O88 2.10, O114 2.12, O101 2.16, O81 2.27, Cl123 2.88", "Zr120": "O101 2.10, O105 2.13, O115 2.17, Cl121 2.40, Cl122 2.43, Cl123 2.44", "Cl123": "Zr120 2.44, Hf99 2.88"}, "bader_charges_e": {"Hf99": 2.63, "Zr120": 2.55, "Cl123": -0.67}, "gap_eV": {"r²SCAN+rVV10": 4.53, "HSE06-D3(BJ)": 5.6}, "band_edges_from_the_vacuum_eV": {"r²SCAN+rVV10": {"highest_filled": -7.94, "lowest_empty": -3.4}, "HSE06-D3(BJ)": {"highest_filled": -8.65, "lowest_empty": -3.05}}, "dipole_e_Å": -0.6}, {"state": "the arriving gas", "is": "a molecule of H₂O", "lengths_Å": {"O124–H125": 0.96}, "stiff_vibrations_per_cm": [1629, 3778, 3882], "bonded_neighbours_Å": {"O124": "H125 0.96, H126 0.96", "H125": "O124 0.96"}, "bader_charges_e": {"O124": -1.25, "H125": 0.62}, "homo_lumo_gap_eV": {"r²SCAN+rVV10": 7.19, "HSE06-D3(BJ)": 7.95}}, {"state": "the adsorbed complex", "is": "a minimum off the path, the lowest that was found with the gas whole, which may lie at another site", "energy_eV": -1.34, "lengths_Å": {"O124–H125": 0.98, "O124–Hf100": 2.31, "H126–Cl121": 2.12}, "stiff_vibrations_per_cm": [1554, 3385, 3450, 3706], "bonded_neighbours_Å": {"Hf100": "O89 2.01, O105 2.06, O87 2.10, O104 2.11, O82 2.22, O115 2.23, O124 2.31", "Cl121": "Zr120 2.46", "O124": "H125 0.98, H126 0.98, Hf100 2.31", "H125": "O124 0.98", "H126": "O124 0.98"}, "bader_charges_e": {"Hf100": 2.66, "Cl121": -0.68, "O124": -1.36, "H125": 0.69, "H126": 0.68, "sum over the atoms from the gas": 0.0}, "gap_eV": {"r²SCAN+rVV10": 4.53, "HSE06-D3(BJ)": 5.6}, "dipole_e_Å": -0.46, "other_bonds_since_the_reactants": "Hf100–O124 formed"}, {"state": "the path's start", "is": "a minimum", "energy_eV": -0.51, "lengths_Å": {"H125–Cl123": 2.42, "Zr120–O124": 2.27, "O124–H125": 0.97, "Hf99–Cl123": 3.98, "Zr120–Cl123": 2.59}, "other_bonds_since_the_reactants": "Hf93–Cl123 formed"}, {"state": "the saddle", "is": "a saddle", "energy_eV": -0.11, "lengths_Å": {"H125–Cl123": 1.42, "Zr120–O124": 2.2, "O124–H125": 1.37, "Hf99–Cl123": 4.79, "Zr120–Cl123": 3.15}, "angles_deg": {"O124–H125–Cl123": 158, "Hf99–Cl123–H125": 17, "Zr120–Cl123–H125": 54, "H125–O124–Zr120": 89, "Cl123–Zr120–O124": 59}, "stiff_vibrations_per_cm": [1391, 3709, 3751], "bonded_neighbours_Å": {"Hf99": "O106 2.01, O90 2.07, O88 2.11, O114 2.14, O101 2.18, O81 2.27, O124 2.30", "Zr120": "O105 2.09, O101 2.11, O115 2.18, O124 2.20, Cl121 2.42, Cl122 2.45, Cl123 3.15", "Cl123": "H125 1.42, Zr120 3.15", "O124": "H126 0.97, Zr120 2.20, Hf99 2.30", "H125": "Cl123 1.42"}, "bader_charges_e": {"Hf99": 2.65, "Zr120": 2.59, "Cl123": -0.54, "O124": -1.32, "H125": 0.47}, "gap_eV": {"r²SCAN+rVV10": 4.41, "HSE06-D3(BJ)": 5.43}, "dipole_e_Å": -0.56}, {"state": "the path's end", "is": "a minimum", "energy_eV": -0.54, "lengths_Å": {"H125–Cl123": 1.32, "Zr120–O124": 2.04, "O124–H125": 2.87, "Hf99–Cl123": 5.01, "Zr120–Cl123": 4.5}, "stiff_vibrations_per_cm": [2347, 3682, 3708], "bonded_neighbours_Å": {"Hf99": "O106 2.00, O90 2.09, O114 2.14, O88 2.15, O124 2.17, O101 2.20, O81 2.29", "Zr120": "O124 2.04, O101 2.07, O105 2.09, O115 2.20, Cl122 2.41, Cl121 2.51", "Cl123": "H125 1.32", "O124": "H126 0.97, Zr120 2.04, Hf99 2.17", "H125": "Cl123 1.32"}, "bader_charges_e": {"Hf99": 2.66, "Zr120": 2.61, "Cl123": -0.4, "O124": -1.32, "H125": 0.38}, "gap_eV": {"r²SCAN+rVV10": 4.64, "HSE06-D3(BJ)": 5.79}, "dipole_e_Å": -0.45, "other_bonds_since_the_reactants": "Hf99–O124 formed"}, {"state": "the surface after the step", "is": "a minimum", "lengths_Å": {"Zr120–O124": 2.04}, "stiff_vibrations_per_cm": [3691, 3827], "bonded_neighbours_Å": {"Hf99": "O106 2.01, O90 2.08, O114 2.14, O88 2.15, O101 2.17, O124 2.18, O81 2.28", "Zr120": "O124 2.04, O101 2.11, O105 2.11, O115 2.19, Cl121 2.42, Cl122 2.43", "O124": "H126 0.96, Zr120 2.04, Hf99 2.18"}, "bader_charges_e": {"Hf99": 2.66, "Zr120": 2.61, "O124": -1.33}, "gap_eV": {"r²SCAN+rVV10": 4.64, "HSE06-D3(BJ)": 5.76}, "band_edges_from_the_vacuum_eV": {"r²SCAN+rVV10": {"highest_filled": -7.64, "lowest_empty": -2.99}, "HSE06-D3(BJ)": {"highest_filled": -8.38, "lowest_empty": -2.62}}, "dipole_e_Å": -0.4, "other_bonds_since_the_reactants": "Hf99–O124 formed"}, {"state": "the leaving gas", "is": "a molecule of HCl", "lengths_Å": {"H125–Cl123": 1.28}, "stiff_vibrations_per_cm": [2977], "bonded_neighbours_Å": {"Cl123": "H125 1.28", "H125": "Cl123 1.28"}, "bader_charges_e": {"Cl123": -0.3, "H125": 0.3}, "homo_lumo_gap_eV": {"r²SCAN+rVV10": 7.79, "HSE06-D3(BJ)": 8.31}}]}, "structures": {"about": "Positions in Å of the reacting groups and the atoms that hold them, with the vacuum along +z. The slab is periodic in its plane, so two bonded atoms may be printed a cell apart. The minima and saddles are r²SCAN+rVV10's.", "the path's start": "O81 2.72 6.47 14.15; O88 3.17 3.94 14.41; O90 4.98 6.98 15.24; Hf93 6.74 7.97 15.56; Hf99 3.78 5.38 15.74; O101 5.60 4.50 16.23; O105 7.51 6.38 16.75; O106 2.36 6.41 16.69; O114 2.97 3.78 16.97; O115 7.97 3.95 17.11; Zr120 6.37 5.20 18.07; Cl121 7.85 5.22 19.95; Cl122 5.61 2.79 18.61; Cl123 5.62 7.65 18.44; O124 4.19 5.32 18.67; H125 3.73 6.17 18.71; H126 3.53 4.63 18.40", "the saddle": "O81 2.73 6.47 14.17; O88 3.20 3.95 14.46; O90 5.00 6.95 15.25; Hf93 6.74 7.97 15.48; Hf99 3.78 5.40 15.88; O101 5.63 4.32 16.28; O105 7.39 6.39 16.76; O106 2.20 6.38 16.64; O114 2.90 3.82 17.00; O115 7.97 3.85 17.05; Zr120 6.46 5.06 18.07; Cl121 8.22 5.15 19.73; Cl122 5.35 3.16 19.15; Cl123 5.97 7.90 19.33; O124 4.50 6.03 17.97; H125 5.03 7.12 18.61; H126 3.76 5.71 18.52", "the path's end": "O81 2.71 6.48 14.18; O88 3.19 3.95 14.46; O90 5.02 6.91 15.21; Hf93 6.74 7.96 15.47; Hf99 3.75 5.42 15.93; O101 5.59 4.29 16.32; O105 7.45 6.40 16.74; O106 2.15 6.38 16.66; O114 2.87 3.78 16.98; O115 8.05 3.98 17.17; Zr120 6.39 5.14 18.03; Cl121 6.96 6.85 19.78; Cl122 6.08 3.26 19.51; Cl123 3.95 8.39 19.96; O124 4.53 5.98 17.87; H125 5.18 7.89 19.91; H126 4.01 6.53 18.47"}, "notes_on_the_results": {"doubts": ["The path's start lies 0.83 eV above the adsorbed complex. No path up to it was converged, so a higher saddle may lie there. Or a much easier way may start from that complex.", "In the adsorbed complex, from which the barrier counts, the gas is bonded to Hf100 and not to the reacting site. It binds there by 1.34 eV in r²SCAN+rVV10, so much of that value may be its release, and not the reaction's own barrier."]}, "run_times": ["search for the lowest product with the learned potential PET-MAD and D3(BJ), 2 runs (125 to 126 atoms): 456 to 591 s each on 16 vCPUs (AMD EPYC).", "first guesses at the step's saddles with the learned potential PET-MAD and D3(BJ), 2 runs (125 to 126 atoms): 398 to 405 s each on 16 vCPUs (Intel Xeon).", "relaxations with a learned potential, and not DFT, 3 runs (123 to 126 atoms): 40 to 72 s each on one shared H100.", "checks of the proposed structures with the learned potential PET-MAD and D3(BJ), 3 runs (125 to 126 atoms): 39 to 235 s each on 8 vCPUs (AMD EPYC, Intel Xeon).", "r²SCAN+rVV10 relaxation in VASP, with the learned potential PET-MAD choosing the steps, 12 runs (120 to 126 atoms): 383 to 1,280 s each on 32 vCPUs (AMD EPYC, Intel Xeon).", "r²SCAN+rVV10 single point in VASP, after a rough start in RPBE, 15 runs (120 to 126 atoms): 286 to 559 s each on 32 vCPUs (AMD EPYC, Intel Xeon).", "r²SCAN+rVV10 relaxation of a molecule in VASP, with the learned potential PET-MAD choosing the steps, 3 runs (2 to 5 atoms): 92 to 318 s each on 8 vCPUs (AMD EPYC, Intel Xeon).", "r²SCAN+rVV10 single point of a molecule in VASP, after a rough start in RPBE, 3 runs (2 to 5 atoms): 86 to 165 s each on 8 vCPUs (AMD EPYC, Intel Xeon).", "relaxations with the learned potential PET-MAD and D3(BJ), 2 runs (123 to 124 atoms): 121 to 213 s each on 16 vCPUs (AMD EPYC, Intel Xeon).", "search for the step's paths with the learned potential PET-MAD and D3(BJ) (126 atoms): 4,387 s on 16 vCPUs (AMD EPYC).", "searches for saddles and their ends with a learned potential, and not DFT, 3 runs (126 atoms): 18 to 447 s each on one shared H100.", "turning groups about their bonds, with no energies: 3 s on 4 vCPUs (AMD EPYC).", "r²SCAN+rVV10 search for saddles and their ends in VASP, with the learned potential PET-MAD choosing the steps (126 atoms): 20,595 s on 32 vCPUs (Intel Xeon).", "rev-vdW-DF2 single point of a molecule in VASP, after a rough start in RPBE, 2 runs (2 to 3 atoms): 31 to 47 s each on 8 vCPUs (AMD EPYC, Intel Xeon).", "RPBE single point of a molecule in VASP, after a rough start in RPBE, 2 runs (2 to 3 atoms): 17 to 26 s each on 8 vCPUs (AMD EPYC, Intel Xeon).", "HSE06-D3(BJ) single point of a molecule in VASP, after a rough start in RPBE, 2 runs (2 to 3 atoms): 24 to 25 s each on 8 vCPUs (AMD EPYC, Intel Xeon).", "rev-vdW-DF2 single point in VASP, after a rough start in RPBE, 5 runs (123 to 126 atoms): 207 to 762 s each on 16 vCPUs (AMD EPYC, Intel Xeon).", "RPBE single point in VASP, after a rough start in RPBE, 5 runs (123 to 126 atoms): 144 to 327 s each on 16 vCPUs (AMD EPYC, Intel Xeon).", "HSE06-D3(BJ) single point in VASP, after a rough start in RPBE, 5 runs (123 to 126 atoms): 895 to 2,510 s each on 32 vCPUs (AMD EPYC, Intel Xeon).", "r²SCAN+rVV10 force constants by finite differences in VASP, 5 runs (123 to 126 atoms): 4,308 to 10,111 s each on 32 vCPUs (AMD EPYC, Intel Xeon).", "r²SCAN+rVV10 force constants by finite differences in VASP, 2 runs (2 to 3 atoms): 295 to 363 s each on 8 vCPUs (AMD EPYC, Intel Xeon)."]}